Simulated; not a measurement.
{"molecule": "TiOF2", "what": "The cross section and rate for the ionisation of difluorooxotitanium by electrons, with its polarisability, in the gas", "formula": "F2OTi", "about": "Each species is calculated as one molecule in vacuum, in its lowest form found. Molecules are chosen to fill series, and some have never been made.", "series": ["The ions of MOF2, in the gas", "The ions of Ti(O)X2, in the gas", "The ions of TiOFₙ, in the gas"], "method": {"structure": "The lowest form found of the neutral, a singlet, from starts that the learned potential OrbMol-v2 proposed. It was relaxed in ωB97X-D3(BJ), in PySCF.", "cross_section": "The binary-encounter-Bethe (BEB) model of Kim and Rudd (Phys. Rev. A 50, 3954), a formula with no fitted constant, on the binding and kinetic energies of Hartree–Fock orbitals from PySCF 2.15.1. Those are in def2-TZVP. The level with the largest share (99%) of the orbital that ωB97X-D3(BJ)'s ion lacks is moved to ωB97M-V's vertical ionisation energy, as is any that lies above that, and the others keep Hartree–Fock's energies, which are often too deep. The rates depend strongly on those levels, so they're rougher than the peak. It's the total over all the ions that a collision gives, but leaves out excitation followed by autoionisation. Orbitals of like energies are listed together. Atoms beyond Ne have that basis uncontracted, and SBKJC core potentials, after Huo and Kim (Chem. Phys. Lett. 319, 576). Ionisation from those cores is left out.", "on_G₀W₀'s_levels": "The same sum, on ωB97X-D3(BJ)'s orbitals in that basis, with their binding energies from PySCF's G₀W₀ (density-fitted, by analytic continuation), and with no level moved. Each estimates a band of the photoelectron spectrum, without spin–orbit coupling, though beyond about 20 eV a real band often breaks up into satellites. Levels that DFT puts deeper than 40 eV only keep DFT's energies, and are marked so. A level's make-up is Löwdin's, in the free atoms' orbitals.", "dipole_and_polarisability": "ωB97M-V without its VV10 term, in PySCF, with all electrons in x2c-TZVPPall and diffuse functions. The polarisability is the electronic part alone, from the dipole in small static fields."}, "checks_against_measurements": ["On 1 measured peak cross section of a transition metal's compound, BEB on Hartree–Fock's levels is off by 0.30 Å² (2.0%), but that is too few to judge. BEB on G₀W₀'s levels is off by 9.7%.", "The rates, and the cross sections away from the peak, aren't checked.", "On 23 measured first photoelectron bands of transition metals' compounds (mostly closed shells), G₀W₀ is off by a mean of 0.25 eV (2.6%) and at most 0.7 eV, which passes the limit of 5% that was set beforehand. Their deeper levels aren't checked.", "On 16 measured polarisabilities (of hydrides, halides, three metallocenes and OsO4), ωB97M-V is off by a mean of 0.31 Å³ (3.6%), which passes the limit of 6% that was set beforehand, as do its trends. It had no case like this one, so this counts as unchecked."], "doubts": ["Some of these results are doubtful; see the notes after them."], "vertical_ionisation_energy_eV": {"ωB97M-V": 12.39, "PBE0-D3(BJ)": 12.24, "r²SCAN-D4": 12.06, "B2GP-PLYP-D3(BJ)": 12.79, "CCSD(T)": 12.76}, "Hartree–Fock_orbitals_[binding_eV,kinetic_eV,electrons]": [[14.0, 62.5, 2, "moved to the ionisation energy"], [14.2, 58.7, 2], [14.6, 78.1, 2], [17.5, 80.9, 6], [17.8, 79.7, 2], [18.5, 82.8, 4], [33.3, 85.4, 2], [42.0, 107.2, 4], [54.3, 65.6, 6], [84.3, 37.3, 2], [559.8, 794.6, 2], [715.1, 1013.4, 4]], "BEB_cross_section_Å²": {"15 eV": 0.182, "20 eV": 1.02, "30 eV": 2.9, "50 eV": 4.84, "70 eV": 5.69, "100 eV": 6.11, "200 eV": 5.62, "500 eV": 3.72, "1000 eV": 2.37}, "its_peak": {"eV": 112, "Å²": 6.14}, "BEB_rate_coefficient_for_Maxwellian_electrons_m³_per_s": {"kT = 2 eV": {"value": 2.9e-17, "with_the_methods'_highest_and_lowest_ionisation_energies": [2.5e-17, 3.2e-17]}, "kT = 3 eV": {"value": 3.9e-16, "with_the_methods'_highest_and_lowest_ionisation_energies": [3.6e-16, 4.1e-16]}, "kT = 5 eV": {"value": 3.8e-15, "with_the_methods'_highest_and_lowest_ionisation_energies": [3.6e-15, 3.9e-15]}, "kT = 10 eV": {"value": 2.8e-14, "with_the_methods'_highest_and_lowest_ionisation_energies": [2.7e-14, 2.8e-14]}}, "on_G₀W₀'s_levels": {"G₀W₀_levels_[binding_eV,kinetic_eV,electrons,make-up]": [[12.7, 68.0, 2, "74% O 2p"], [13.0, 82.2, 2, "66% O 2p"], [13.3, 64.0, 2, "72% O 2p, 21% Ti 3d"], [15.1, 83.2, 4, "94% F 2p"], [15.4, 80.5, 4, "86% F 2p"], [16.1, 83.8, 4, "80% F 2p"], [28.1, 87.4, 2, "82% O 2s"], [35.9, 108.8, 4, "90% F 2s"], [46.5, 64.5, 6, "95% Ti 3p", "DFT's"], [71.5, 36.7, 2, "97% Ti 3s", "DFT's"], [523.4, 793.8, 2, "100% O 1s", "DFT's"], [673.4, 1012.9, 4, "100% F 1s", "DFT's"]], "BEB_cross_section_Å²": {"15 eV": 0.259, "20 eV": 1.59, "30 eV": 3.71, "50 eV": 5.88, "70 eV": 6.82, "100 eV": 7.23, "200 eV": 6.55, "500 eV": 4.29, "1000 eV": 2.72}, "its_peak": {"eV": 108, "Å²": 7.24}, "BEB_rate_coefficient_for_Maxwellian_electrons_m³_per_s": {"kT = 2 eV": 4.3e-17, "kT = 3 eV": 5.7e-16, "kT = 5 eV": 5.3e-15, "kT = 10 eV": 3.6e-14}, "agreement": "Its first level, at 12.71 eV, is 3% above ωB97M-V's vertical ionisation energy. Its peak is 18% above that on Hartree–Fock's levels, and its rate at kT = 3 eV is 49% above theirs."}, "in_ωB97M-V": {"dipole_moment_D": 1.15, "mean_polarisability_Å³": 4.68}, "atoms_in_ωB97X-D3(BJ)_Å": "Ti 0.000 0.000 0.000; O -0.331 0.763 -1.353; F -1.305 -0.032 1.233; F 1.676 -0.622 0.169", "notes_on_the_results": {"doubts": ["ωB97M-V is 0.37 eV from CCSD(T) for the vertical ionisation energy, so the main value is unsure."]}, "run_times": ["ωB97X-D3(BJ) relaxations of a neutral species, with its vibrations, and its single points in four functionals and with spin–orbit coupling, and its ions at that structure, its Hartree–Fock orbitals and its dipole in small fields, in PySCF (4 atoms): 205 s on 4 vCPUs (Intel Xeon).", "ωB97X-D3(BJ) single points of a neutral and its cation, with the neutral's Hartree–Fock orbitals and G0W0 levels, in PySCF (4 atoms): 47 s on 4 vCPUs (Intel Xeon)."]}